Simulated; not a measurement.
{"formula": "Ba2(NO3)(OH)3", "space_group": "P-62m", "property": "surface energy and band edges", "of": {"face": "(1 0 -1 1)", "terminations": ["half a plane of OH, with Ba at 0.54 Å beneath it as cut", "half a plane of OH, with Ba at 0.54 Å beneath it as cut"]}, "method": {"name": "r²SCAN on a slab, with HSE06 for the band edges that are marked so", "program": "dft", "known_error": "In our tests on ten faces, ionisation energies were on average 0.4 eV off in HSE06 and 0.8 in r²SCAN, and up to 1.1 and 1.7 too low (MgO), and seven faces' affinities 0.3 and 0.4 eV off on average, and up to 0.9 and 1.2; the surface energy is untested."}, "notes": ["The cut leaves half of one plane on each side, and a face that ends in a whole plane can have very different values.", "The cut breaks 16.2 Ba–O (2.79 to 2.99 Å) bonds per nm², for the two new faces together.", "The slab's two sides end in the same planes, but their atoms may lie differently, so its energy and stress are their means, and any pair of numbers has one for each.", "The slab is bare and stoichiometric. A learned potential (PET-OMat) chose its cut and starting positions, from which r²SCAN relaxed it, with its middle held. A reconstruction may have been missed.", "The remaining notes are on the crystal's structure and ground state.", "The gap in r²SCAN is typically 20 to 30% too narrow, by our tests."], "caution": "Some of these results are doubtful; see the notes after them.", "structure": {"cell": {"a": 6.94, "c": 3.809}, "sites": [["Ba", "2c", "1/3", "2/3", 0], ["N", "1a", 0, 0, 0], ["H", "3g", 0.3092, 0, 0.5], ["O", "3f", 0.8194, 0, 0], ["O", "3g", 0.4484, 0, 0.5]], "relaxed_in": "r²SCAN", "starting_structure": "a measured one from the Crystallography Open Database", "slab": {"atoms": 144, "thickness_A": 19.3, "surface_cell": {"a": 7.92, "b": 12.61, "gamma": 81.6}}}, "values": {"mean_surface_energy_J_per_m2": 0.46, "ionisation_energy_eV": [5.17, 5.17], "electron_affinity_eV": [1.93, 1.93], "ionisation_energy_hse06_eV": [5.97, 5.97], "electron_affinity_hse06_eV": [1.4, 1.4], "mean_tensile_surface_stress_averaged_over_directions_N_per_m": 0.2, "outer_atoms_move_out_from_slab_middle_A": [{"H": 0.35, "O": -0.25}, {"H": 0.35, "O": -0.23}]}, "ground_state": {"method": "r²SCAN", "program": "dft", "energy_above_hull_meV_per_atom": 0, "magnetic_order": "none"}, "notes_on_the_results": {"notes": ["Those differ slightly, which adds to the error of any difference between the runs, and can by itself fail a check.", "Relaxing moves O atoms by up to 2.3 Å, so the values are of a face that has rearranged, and may no longer end as it was cut."]}, "run_times": {"this_property": ["The learned potential PET-OMat, first guess at the structure, which DFT may not use (12 atoms): 9 s on 4 vCPUs (AMD EPYC).", "The learned potential PET-OMat, screening and relaxations of candidate slabs, 4 runs (at most 128 atoms): from 2.8 min (1 face) to 10 min (12 faces) on 16 vCPUs (AMD EPYC), summing to 22 min.", "r²SCAN single point, 17 runs: from 11 s (24 atoms, 66 k-points) to 5.2 min (108 atoms, 42 k-points, cell with vacuum) on 16 vCPUs (AMD EPYC), summing to 25 min.", "r²SCAN single point, 8 runs: from 10 s (12 atoms, 90 k-points) to 3.0 min (12 atoms, 1,344 k-points) on 4 vCPUs (AMD EPYC), summing to 7.5 min.", "r²SCAN single point, 2 runs (72 atoms, cell with vacuum): 90 s (9 k-points) and 8.6 min (56 k-points) on 16 vCPUs (AMD EPYC).", "r²SCAN relaxation in a fixed cell, 4 runs (cell with vacuum): from 69 s (120 atoms, 3 k-points, 10 steps) to 3.0 min (144 atoms, 6 k-points, 9 steps) on 16 vCPUs (AMD EPYC), summing to 9.2 min.", "r²SCAN single point with band energies, 2 runs (6 k-points, cell with vacuum): 3.0 min (144 atoms, bands at 17 k-points) and 3.6 min (192 atoms, bands at 10 k-points) on 16 vCPUs (AMD EPYC).", "r²SCAN single point with band energies, 2 runs (12 atoms, bands at 1 k-point): 5 s (45 k-points) and 6 s (54 k-points) on 4 vCPUs (AMD EPYC).", "HSE06 single point with band energies (12 atoms, 45 k-points, bands at 2 k-points): 15 s on 16 vCPUs (AMD EPYC).", "HSE06 single point, 2 runs (2 k-points, cell with vacuum): 67 s (96 atoms) and 2.0 min (120 atoms) on 16 vCPUs (AMD EPYC).", "Together these used 21 vCPU-hours.", "These runs were for 7 cuts of its faces together."]}}